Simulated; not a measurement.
{"formula": "Ca2Pd6SiB", "space_group": "R-3m", "property": "relaxed structure and formation energy", "method": {"name": "r²SCAN", "program": "our DFT code", "known_error": "On alloys and other crystals with few anions or none in our tests, it missed measured formation enthalpies by 0.05 eV per atom and volumes by 1.5% on average. Its competing phases and elements may have used any of our builds. Put on one zero, their energies agreed within 0.13 meV per atom in nine of ten, but about one magnetic run in fifty ended in another state."}, "notes": ["A learned potential took the relaxation's first steps, and DFT finished it. No distortion of lower symmetry was looked for, except any that an order of spins or orbitals brings, so the crystal may be unstable against one.", "The hull is built from a list of measured and predicted phases of these elements, in the same method. Most of those were relaxed by a learned potential and then loosely by DFT, which in a few left the potential's cell as it was.", "In our tests the cohesive energies of 22 transition metals missed by 0.4 eV per atom on average, and a compound carries its elements' errors in proportion.", "The states at the Fermi level are averaged over about 0.1 eV.", "Our list of phases has no other structure of this formula, so none was compared."], "values": {"formation_energy_eV_per_atom": -0.678, "energy_above_hull_meV_per_atom": 55, "cohesive_energy_eV_per_atom": 4.64, "band_gap_eV": 0.0, "states_at_fermi_level_per_eV_per_atom": 0.35, "unenhanced_sommerfeld_coefficient_mJ_per_K2_per_mol_of_atoms": 0.82, "density_g_per_cm3": 7.31, "volume_Å3_per_atom": 17.22, "magnetic_order": "none", "dimensions_of_bonding": 3, "is_polar": false, "nearest_neighbours_Å": {"Pd–B": 2.08, "Pd–Si": 2.44, "Ca–Pd": 3.02}, "neighbours": {"Ca": "12 Pd (6 at 3.02, 3 at 3.31 and 3 at 3.55 Å) and 3 Si at 3.46 Å", "Pd": "1 B at 2.08 Å, 1 Si at 2.44 Å (B–Pd–Si 164°), 6 Pd (2 at 2.74, 2 at 2.87 and 2 at 3.02 Å) and 4 Ca (2 at 3.02, 1 at 3.31 and 1 at 3.55 Å)", "Si": "6 Pd at 2.44 Å and 6 Ca at 3.46 Å [distorted icosahedron]", "B": "6 Pd at 2.08 Å [BPd₆ octahedron]"}, "shortest_distances_of_other_pairs_Å": {"Ca–Ca": 3.84}, "lowest_mixture_of_other_formulas": [{"formula": "Ca2Pd6Si", "space_group": "R-3m", "share_of_atoms": 0.681, "formation_energy_eV_per_atom": -0.775, "structure_is_from": "Alexandria"}, {"formula": "Ca3Pd20Si6", "space_group": "Fm-3m", "share_of_atoms": 0.118, "formation_energy_eV_per_atom": -0.747, "structure_is_from": "Alexandria"}, {"formula": "CaB6", "space_group": "Pm-3m", "share_of_atoms": 0.104, "formation_energy_eV_per_atom": -0.477, "structure_is_from": "the Materials Project"}, {"formula": "Ca2Pd6B", "space_group": "Fm-3m", "share_of_atoms": 0.097, "formation_energy_eV_per_atom": -0.699, "structure_is_from": "Alexandria"}], "energy_above_that_mixture_meV_per_atom": 55}, "structure": {"cell": {"a": 5.76, "c": 17.983}, "sites": [["Ca", "6c", 0, 0, 0.2802], ["Pd", "18h", 0.1585, 0.8415, 0.1034], ["Si", "3a", 0, 0, 0], ["B", "3b", 0, 0, 0.5]], "relaxed_in": "r²SCAN", "before_relaxation": {"source": "a calculated one from the Alexandria database", "space_group": "R-3m", "cell": {"a": 5.816, "c": 18.089}, "sites": [["Ca", "6c", 0, 0, 0.2791], ["Pd", "18h", 0.1594, 0.8406, 0.1026], ["Si", "3a", 0, 0, 0], ["B", "3b", 0, 0, 0.5]]}}, "repeats": [{"of": "relaxation and ground state", "report": ["VASP relaxed Ca₂Pd₆SiB again in r²SCAN, from our DFT code's structure but with its own starting spins, with VASP's own PAW files and energies of the elements. Our DFT code's values are in brackets.", "It has space group R-3m, with a = 5.764 Å (5.760 Å), c = 17.964 Å (17.983 Å), and no atom shifted by more than 0.010 Å within the cell.", "Formation energy: −0.679 eV per atom (−0.678).", "Volume: 17.23 Å³ per atom (17.22).", "Gap: 0.00 eV (0.00)."], "run_times": {"this_calculation": ["The learned potential PET-OMat, finite-difference Hessian to precondition DFT's relaxation (10 atoms): 7 s on 4 vCPUs (Intel Xeon)."]}}], "notes_on_the_results": {"notes": ["The formation energy is relative to fcc Ca, fcc Pd (ferromagnetic in r²SCAN, unlike the real metal; the moments lower that metal by about 10 meV per Pd atom), diamond Si and α-rhombohedral B.", "No lower state came from starting with parallel spins."]}, "run_times": {"relaxation_and_ground_state": ["The learned potential PET-MAD, first guess at the structure, which DFT may not use (10 atoms): 9 s on 4 vCPUs (Intel Xeon).", "Our DFT code, r²SCAN single point, 5 runs (10 atoms): from 11 s (200 k-points, light settings) to 35 s (675 k-points) on 4 vCPUs (Intel Xeon), summing to 1.9 min.", "Our DFT code, r²SCAN relaxation (10 atoms, 245 k-points, 6 steps): 12 s on 16 vCPUs (Intel Xeon).", "Our DFT code, r²SCAN single point with band energies (10 atoms, 320 k-points, bands at 165 k-points): 7 s on 16 vCPUs (Intel Xeon).", "Together these used 13 vCPU-minutes."]}}